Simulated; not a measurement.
{"series": "Knocking the modifier's own atom off bare Ge(100), with buckled dimers (p(2×2)), along the normal (10 in the cell, or 7.8 per nm²)", "what_changes": "the modifier, and with it the site", "about": "These values are gathered from the members' own records, and the series may have further members that aren't given here. A pair of members is compared in the methods that have both. The methods disagree on it if two put it in opposite orders, each by more than any stated margin, and it's otherwise too close to tell if one is within that margin. Signs are counted likewise. A percentage is null where the mean size is within the margin. Agreement between methods doesn't show that they're right.", "quantities": [{"quantity": "the least kick that takes it off, in eV", "methods_and_checks": ["Molecular dynamics in r²SCAN in VASP, on few k-points, with each threshold found to within 3%. Where surfaces are compared, each has one site, chosen for its few bonds to the host, and beside a foreign atom if any is. It needn't be the easiest site. A group's atoms all get the same velocity, and the threshold for a recoil of just one of them could be quite different. A sample was searched again in other functionals. Three thresholds in r²SCAN were checked against electron-beam damage. A threshold's largest part is the energy to free an atom, which was checked by 24 elements' cohesive energies, without zero-point or spin–orbit terms. In r²SCAN those are a mean of 0.36 eV (6%) off, and the differences between elements 0.51 eV (25%), of which 94% have the right sign. The three thresholds meet the marks that were set beforehand, but those differences miss theirs, of 20%, so a comparison between elemental solids is rough."], "members": [{"member": "added Br: Br from atom 77, with 1 bond to Ge", "note": "Br₂Ge leaves. Its own record lists doubts.", "r²SCAN": 3.21}, {"member": "added Cl: Cl from atom 71, with 1 bond to Ge", "note": "Cl₂Ge leaves. Its own record lists doubts.", "r²SCAN": 3.9}, {"member": "added F: F from atom 81, with 1 bond to Ge", "r²SCAN": 5.34}]}, {"quantity": "the frozen removal energy, in eV", "methods_and_checks": ["In VASP, on few k-points. The energy to take the kicked atoms far away with every atom frozen, theirs and the slab's, as single points on the r²SCAN structure. The slab and the free atoms are each neutral, and each the lowest that a few starting spins led to. The other methods start from r²SCAN's electronic states, and only rVV10 has long-range dispersion. Nothing relaxes, so it's more than a desorption energy. It can't be measured."], "members": [{"member": "added Br: Br from atom 77, with 1 bond to Ge", "note": "Its own record lists doubts.", "r²SCAN": 3.07, "r²SCAN+rVV10": 3.2, "PBEsol": 3.24, "RPBE": 2.63, "HSE06": 2.99}, {"member": "added Cl: Cl from atom 71, with 1 bond to Ge", "note": "Its own record lists doubts.", "r²SCAN": 3.67, "r²SCAN+rVV10": 3.76, "PBEsol": 3.9, "RPBE": 3.38, "HSE06": 3.67}, {"member": "added F: F from atom 81, with 1 bond to Ge", "r²SCAN": 4.97, "r²SCAN+rVV10": 5.01, "PBEsol": 5.26, "RPBE": 4.68, "HSE06": 4.78}], "agreement": {"margin": 0.1, "all methods": {"on_each_member's_sign": {"agree": 3, "disagree": 0}, "on_each_pair's_order": {"agree": 3, "disagree": 0}}, "r²SCAN+rVV10 against r²SCAN": {"on_each_member's_sign": {"agree": 3, "disagree": 0}, "on_each_pair's_order": {"agree": 3, "disagree": 0}, "mean_difference": 0.0867, "mean_absolute_difference_as_percent_of_the_mean_size": 2.2, "mean_absolute_difference_in_changes_between_members_as_percent_of_their_mean_size": 4.7}, "PBEsol against r²SCAN": {"on_each_member's_sign": {"agree": 3, "disagree": 0}, "on_each_pair's_order": {"agree": 3, "disagree": 0}, "mean_difference": 0.23, "mean_absolute_difference_as_percent_of_the_mean_size": 5.9, "mean_absolute_difference_in_changes_between_members_as_percent_of_their_mean_size": 6.3}, "RPBE against r²SCAN": {"on_each_member's_sign": {"agree": 3, "disagree": 0}, "on_each_pair's_order": {"agree": 3, "disagree": 0}, "mean_difference": -0.34, "mean_absolute_difference_as_percent_of_the_mean_size": 8.7, "mean_absolute_difference_in_changes_between_members_as_percent_of_their_mean_size": 7.9}, "HSE06 against r²SCAN": {"on_each_member's_sign": {"agree": 3, "disagree": 0}, "on_each_pair's_order": {"agree": 3, "disagree": 0}, "mean_difference": -0.09, "mean_absolute_difference_as_percent_of_the_mean_size": 2.3, "mean_absolute_difference_in_changes_between_members_as_percent_of_their_mean_size": 10.0}}}]}